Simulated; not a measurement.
{"formula": "HfIr4Zn2Ga", "space_group": "P4/mmm", "property": "electric field gradients and quadrupole couplings", "method": {"name": "r²SCAN", "program": "dft", "known_error": "These runs use's own PAW data, which differ from the ground state's."}, "notes": ["The gradients are for atoms at rest. Vzz is the tensor's principal value of largest size. A coupling is the size of eQVzz/h, for the isotope's tabulated quadrupole moment Q (Stone, IAEA, INDC(NDS)-0833, 2021). A site's number counts its element's sites in the structure's order.", "Spin–orbit coupling is left out, which can move the gradients at and beside Hf and Ir. In our tests it moved some heavy elements' by next to nothing, and Bi's in Bi₂Se₃ by over half."], "caution": "Some of these results are doubtful; see the notes after them.", "structure": {"cell": {"a": 4.318, "c": 6.218}, "sites": [["Hf", "1a", 0, 0, 0], ["Ir", "4i", 0, 0.5, 0.2633], ["Zn", "1b", 0, 0, 0.5], ["Zn", "1c", 0.5, 0.5, 0], ["Ga", "1d", 0.5, 0.5, 0.5]], "relaxed_in": "r²SCAN", "starting_structure": "a calculated one from the Open Quantum Materials Database"}, "values": {"sites": {"Hf": {"Vzz_1e21_V_per_m2": -1.38, "asymmetry": 0.0, "isotope": "177Hf", "quadrupole_coupling_size_MHz": 113, "highest_NQR_line_MHz": 24.1}, "Ir": {"Vzz_1e21_V_per_m2": 3.25, "asymmetry": 0.29, "Vzz_axis": "along c", "isotope": "191Ir", "quadrupole_coupling_size_MHz": 64.2, "highest_NQR_line_MHz": 32.5}, "Zn1": {"Vzz_1e21_V_per_m2": -1.98, "asymmetry": 0.0, "isotope": "67Zn", "quadrupole_coupling_size_MHz": 5.85, "highest_NQR_line_MHz": 1.75}, "Zn2": {"Vzz_1e21_V_per_m2": 1.83, "asymmetry": 0.0, "isotope": "67Zn", "quadrupole_coupling_size_MHz": 5.4, "highest_NQR_line_MHz": 1.62}, "Ga": {"Vzz_1e21_V_per_m2": 0.2, "asymmetry": 0.0, "isotope": "69Ga", "quadrupole_coupling_size_MHz": 0.822, "highest_NQR_line_MHz": 0.411}}}, "ground_state": {"method": "r²SCAN", "program": "dft", "energy_above_hull_meV_per_atom": 1, "magnetic_order": "none"}, "notes_on_the_results": {"notes": ["At Ir, a coarser mesh of k-points changes the gradient by 12%.", "By Löwdin's projections in the DFT code, Ir's d orbitals hold 8.23 electrons, and dxy + dx²−y² − (dxz + dyz)/2 − dz² is −0.02, with z along the axis of Vzz. These counts move charge from anions to cations, so they compare only between sites with like neighbours, and to about 0.03 electron. A positive imbalance makes Vzz more positive, but uneven p orbitals, which aren't counted, often outweigh it.", "The gradient at Ir is less sure than the known error says.", "At Hf, Zn1, Zn2 and Ga, a coarser mesh of k-points may change the gradient by up to a quarter, or by 0.04 × 10²¹ V/m² where it is small."]}, "run_times": {"this_property": ["r²SCAN single point with electric field gradients (8 atoms, 3,388 k-points): 1.9 min on 4 vCPUs (Intel Xeon).", "r²SCAN single point with electric field gradients on a coarser k-mesh as a check (8 atoms, 1,620 k-points): 40 s on 4 vCPUs (Intel Xeon).", "r²SCAN single point (8 atoms, 720 k-points): 21 s on 4 vCPUs (AMD EPYC).", "Together these used 12 vCPU-minutes."]}}